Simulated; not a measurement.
{"formula": "La3Au2Zn", "space_group": "Cmmm", "property": "Bader charges", "method": {"name": "r²SCAN, with Bader's analysis of the density", "program": "our DFT code", "known_error": "In our tests on over 100 crystals, our DFT code's and VASP's mean charges of an element differed by 0.01 e in the median, and by about 0.3 e at most, in perchlorates, where our DFT code's match a calculation with all the electrons."}, "notes": ["Sites are numbered by element in the order of the structure's list, and are given only where an element's atoms differ by 0.05 e or more.", "A Bader charge is not an oxidation state: in a salt it's usually smaller, and in an alloy it also counts how the atoms share the space.", "Our own script averages the atoms' charges, and gives any maximum of the density on a bond between two like atoms of a non-metal or metalloid to those atoms.", "Electrons between the atoms, as in an electride, count as an atom's unless the density has a maximum there.", "The values leave out spin–orbit coupling."], "values": {"mean_charges_e": {"La": 1.39, "Au": -1.6, "Zn": -0.98}, "charges_of_unlike_sites_e": {"La1": 1.36, "La2": 1.41}, "mean_basin_volumes_Å3": {"La": 23.6, "Au": 31.7, "Zn": 26.3}}, "structure": {"cell": {"a": 5.284, "b": 16.01, "c": 3.798}, "sites": [["La", "2a", 0, 0, 0], ["La", "4i", 0, 0.3298, 0], ["Au", "4j", 0, 0.157, 0.5], ["Zn", "2c", 0.5, 0, 0.5]], "relaxed_in": "r²SCAN", "starting_structure": "a calculated one from the Alexandria database"}, "ground_state": {"method": "r²SCAN", "program": "our DFT code", "energy_above_hull_meV_per_atom": 39, "magnetic_order": "none"}, "run_times": {"this_property": ["Our DFT code, r²SCAN single point with Bader charges (6 atoms, 560 k-points): 21 s on 4 vCPUs (AMD EPYC)."]}}